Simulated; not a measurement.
{"material": "amorphous SiO₂/largely crystalline HfO₂ with an oxide layer of 75% Lu and 25% Ca", "family": "dipole layers between amorphous silica and largely crystalline hafnia", "design": {"dopant": "Ca", "codopant": "Lu", "share": 75}, "added_cations_1e14_per_cm2": {"Ca": 1.81, "Lu": 5.44}, "method": "Learned potentials made this structure. NEP89 quenched the two films, and PET-MAD relaxed them, and then, with every mass set to 25 u, melted the middle of the stack at 5000 K, held it at 3200 K for 4.5 ps, cooled it to 1400 K in 9 ps and then to 100 K, and relaxed it. r²SCAN at 500 eV (PAW, Γ point, dipole correction) then relaxed it for up to 12 steps, towards 0.12 eV/Å. Atoms tagged 0 stayed where the potentials put them, and those tagged 2 moved as one body. The undoped stacks' and crystalline oxides' values were calculated beforehand in the DFT code, with the same PAW files. A threshold shift is the vacuum step of a blank, which is the same stack with a layer of HfO₂, less this stack's.", "check_against_measurements": "This method missed its check: for six elements, differences between mean shifts were 0.32 V off, where 0.25 was allowed and predicting no change gives 0.44. That supports a large change's direction, and not its size. The other quantities are unchecked. No measured shift was compared for Ca. No measured shift was compared for Lu.", "limits": "There is no silicon channel, gate metal or fixed charge, and the layer was put at the interface by hand. The potentials have no explicit long-range electrostatics. PET-MAD's energies favour large dipoles more than r²SCAN's do, so it probably exaggerates differences between layers. The slab's free faces can set its gap. The melt's height is fixed by an assumed volume for each oxide, which the added thickness mostly repeats.", "note": "This is one small glass. Its step scatters from glass to glass by 0.6 to 1.2 V, depending on the layer, so only the mean of many is a prediction. A state's shares are as the DFT code divides it among the atoms, and another division would give other shares.", "zero_of_the_shifts": "The blank only adds HfO₂ to HfO₂, which should shift nothing, yet its vacuum step lies 0.26 ± 0.05 V from that of the stack with no layer, for an unknown cause. So the zero of these shifts is unsure by about that much, and those from the blank were mostly more negative than the measured ones.", "threshold_shift_of_all_cells_V": {"mean": -0.442, "standard_error": 0.078, "cells": 128, "mean_from_the_stack_with_no_layer": -0.178}, "r2SCAN": {"vacuum_step_hafnia_less_silica_eV": -2.852, "slab_gap_eV": 3.02, "highest_filled_state_shares": {"Si": 0.03, "O": 0.89, "Hf": 0.0, "Lu": 0.08, "Ca": 0.0}, "lowest_empty_state_shares": {"Si": 0.0, "O": 0.39, "Hf": 0.61, "Lu": 0.0, "Ca": 0.0}, "threshold_shift_V": 0.986, "largest_force_left_eV_per_angstrom": 0.075, "dopants": {"Ca": {"effective_coordination_number": 5.52, "oxygen_bond_angstrom": 2.354, "share_of_its_oxygens_on_Si": 0.8, "share_of_its_oxygens_on_Hf": 0.4}, "Lu": {"effective_coordination_number": 5.6, "oxygen_bond_angstrom": 2.206, "share_of_its_oxygens_on_Si": 0.61, "share_of_its_oxygens_on_Hf": 0.54}}, "Si_O_Si_bridges": 39, "oxygens_on_one_Si": 18, "O_O_bonds": 0}, "structure_from_the_learned_potentials": {"cell_angstrom": [10.5, 10.5, 29.0], "elements": "Si O O O O Si O Si O O O O O O O O Si O O O O Si Si O Si Si Si Si O O O O O O O O O Si O O O Si Si O O O Si O Si Si Si Si O O Si O O O O O O O Si Si O O Si Si O Si O O O O O O O Hf O O O O O O Hf Hf Hf Hf Hf Hf Hf O O Hf Hf Hf Hf Hf Hf Hf Hf Hf Hf O O O O O Hf O O O Hf O O Hf O O O O O O O O O O O O O Hf O O Hf O O O O O Hf O O O O O Lu O O O O O O Lu Ca O Lu O O Ca Lu Lu O Lu O", "tags": "0000011001100101111111111000100010000001101111100111010010010100111111102211121211121211122221211111122122122111212211122212221222112222111221121111111111111111111", "positions_angstrom": [[9.438, 1.567, 7.426], [3.667, 6.087, 7.585], [10.252, 8.343, 5.805], [7.912, 2.169, 7.578], [0.241, 3.894, 8.707], [2.574, 5.682, 11.232], [6.437, 2.85, 15.596], [0.986, 3.529, 7.333], [6.335, 0.138, 7.34], [6.561, 4.554, 11.076], [4.192, 2.179, 14.487], [3.45, 8.221, 9.108], [4.907, 9.695, 5.448], [0.817, 1.774, 11.28], [9.073, 8.654, 8.304], [8.745, 2.182, 11.354], [0.298, 4.617, 12.706], [4.842, 4.836, 15.615], [1.584, 5.702, 9.947], [2.842, 6.943, 14.43], [2.904, 7.143, 11.803], [5.516, 5.672, 10.722], [6.429, 4.469, 15.899], [1.874, 4.822, 12.424], [0.04, 5.177, 9.713], [6.342, 1.71, 7.695], [2.511, 9.424, 8.518], [1.383, 8.343, 6.008], [1.445, 8.905, 12.787], [2.467, 2.821, 7.456], [5.47, 8.047, 7.388], [5.261, 2.635, 6.879], [5.681, 7.025, 11.68], [9.355, 0.16, 6.645], [1.267, 4.969, 6.659], [10.402, 2.577, 6.57], [9.43, 6.233, 9.045], [3.481, 10.419, 5.86], [10.253, 1.352, 8.819], [1.802, 10.34, 9.633], [5.547, 6.36, 9.27], [2.72, 5.62, 6.338], [2.979, 1.912, 15.51], [10.041, 4.843, 11.269], [6.004, 1.878, 9.256], [4.088, 8.88, 13.543], [9.98, 1.876, 12.284], [7.583, 8.795, 6.06], [6.082, 9.27, 6.525], [5.792, 1.788, 14.504], [2.798, 8.047, 13.145], [9.204, 7.713, 9.634], [2.229, 6.995, 5.575], [10.104, 10.208, 11.062], [9.071, 9.065, 6.716], [2.196, 9.582, 5.29], [1.85, 3.081, 15.854], [1.453, 8.596, 7.614], [3.56, 4.339, 5.672], [7.893, 7.736, 10.578], [3.37, 10.364, 7.5], [10.483, 7.851, 10.671], [4.518, 7.212, 8.397], [3.714, 2.834, 6.359], [7.209, 5.518, 14.988], [7.14, 7.948, 13.397], [0.037, 8.884, 11.953], [6.872, 8.186, 11.759], [4.02, 5.037, 10.938], [0.498, 0.696, 10.1], [3.598, 1.52, 17.005], [3.457, 1.497, 5.429], [0.202, 10.008, 21.684], [3.706, 2.234, 21.892], [8.892, 4.061, 19.826], [10.365, 5.521, 14.014], [9.124, 1.066, 19.732], [7.205, 0.762, 23.273], [5.518, 3.635, 19.953], [7.2, 10.007, 21.686], [9.38, 6.249, 16.516], [1.589, 6.21, 16.795], [10.311, 6.764, 18.892], [5.452, 7.168, 23.704], [7.026, 5.026, 19.542], [3.704, 0.76, 23.271], [0.126, 4.873, 16.046], [5.572, 7.706, 18.356], [1.756, 7.605, 18.47], [1.953, 8.599, 22.168], [8.953, 3.352, 22.188], [8.951, 4.726, 23.657], [1.954, 1.912, 23.708], [8.914, 8.0, 17.743], [5.453, 8.598, 22.168], [0.186, 10.327, 19.467], [1.974, 2.542, 18.2], [7.283, 10.496, 19.48], [3.515, 6.174, 16.168], [3.723, 5.048, 19.637], [3.68, 10.166, 19.594], [7.202, 6.018, 23.283], [3.702, 6.019, 23.282], [5.35, 8.853, 20.032], [8.952, 7.167, 23.703], [5.451, 9.973, 23.635], [6.721, 4.308, 17.555], [1.951, 4.726, 23.657], [5.454, 3.35, 22.189], [1.88, 8.899, 20.072], [7.037, 9.16, 18.011], [8.689, 8.701, 15.881], [0.202, 6.018, 23.281], [3.487, 9.052, 17.956], [3.701, 4.758, 21.703], [0.204, 0.762, 23.271], [5.258, 0.862, 19.445], [6.497, 1.823, 13.082], [6.07, 0.295, 15.074], [0.202, 4.76, 21.702], [5.452, 4.726, 23.657], [7.203, 4.76, 21.702], [0.327, 9.03, 17.897], [0.203, 2.236, 21.893], [8.956, 9.971, 23.636], [1.952, 7.168, 23.702], [2.02, 6.163, 19.929], [3.703, 7.482, 21.886], [0.202, 7.481, 21.885], [8.953, 8.597, 22.168], [8.957, 9.033, 19.828], [2.072, 0.944, 19.466], [1.955, 3.35, 22.188], [8.954, 1.91, 23.71], [7.202, 7.481, 21.885], [7.205, 2.236, 21.894], [0.034, 3.107, 13.271], [0.452, 3.991, 18.001], [0.31, 5.06, 19.694], [5.456, 1.911, 23.71], [1.954, 9.973, 23.636], [1.935, 3.59, 20.047], [5.013, 7.556, 16.252], [3.698, 10.007, 21.683], [7.68, 10.172, 13.615], [9.586, 0.862, 13.544], [7.294, 1.463, 18.049], [6.747, 9.772, 11.753], [2.103, 0.65, 15.049], [7.412, 6.709, 18.468], [3.589, 3.84, 18.055], [0.151, 1.517, 15.319], [4.15, 9.661, 15.641], [0.291, 1.317, 17.615], [8.778, 7.102, 14.543], [9.497, 3.2, 16.016], [9.433, 8.617, 13.064], [5.409, 6.776, 13.976], [9.056, 2.563, 18.09], [5.42, 2.439, 17.999], [5.418, 6.195, 19.864], [6.76, 2.488, 11.054], [3.712, 6.564, 18.175]]}, "structure_after_r2SCAN": {"cell_angstrom": [10.5, 10.5, 29.0], "elements": "Si O O O O Si O Si O O O O O O O O Si O O O O Si Si O Si Si Si Si O O O O O O O O O Si O O O Si Si O O O Si O Si Si Si Si O O Si O O O O O O O Si Si O O Si Si O Si O O O O O O O Hf O O O O O O Hf Hf Hf Hf Hf Hf Hf O O Hf Hf Hf Hf Hf Hf Hf Hf Hf Hf O O O O O Hf O O O Hf O O Hf O O O O O O O O O O O O O Hf O O Hf O O O O O Hf O O O O O Lu O O O O O O Lu Ca O Lu O O Ca Lu Lu O Lu O", "tags": "0000011001100101111111111000100010000001101111100111010010010100111111102211121211121211122221211111122122122111212211122212221222112222111221121111111111111111111", "positions_angstrom": [[9.438, 1.567, 7.426], [3.667, 6.087, 7.585], [10.252, 8.343, 5.805], [7.912, 2.169, 7.578], [0.241, 3.894, 8.707], [2.481, 5.784, 11.224], [6.159, 3.207, 15.445], [0.986, 3.529, 7.333], [6.335, 0.138, 7.34], [6.494, 4.715, 11.199], [3.924, 2.522, 14.384], [3.45, 8.221, 9.108], [4.907, 9.695, 5.448], [0.746, 1.798, 11.295], [9.073, 8.654, 8.304], [8.66, 2.335, 11.248], [0.171, 4.762, 12.63], [4.62, 5.225, 15.449], [1.546, 5.745, 9.909], [2.585, 7.133, 14.356], [2.71, 7.279, 11.749], [5.447, 5.793, 10.737], [6.193, 4.832, 15.668], [1.761, 4.941, 12.424], [0.025, 5.187, 9.665], [6.342, 1.71, 7.695], [2.511, 9.424, 8.518], [1.383, 8.343, 6.008], [1.193, 9.045, 12.771], [2.467, 2.821, 7.456], [5.47, 8.047, 7.388], [5.261, 2.635, 6.879], [5.507, 7.249, 11.532], [9.355, 0.16, 6.645], [1.267, 4.969, 6.659], [10.402, 2.577, 6.57], [9.43, 6.233, 9.045], [3.481, 10.419, 5.86], [10.253, 1.352, 8.819], [1.798, 10.343, 9.649], [5.543, 6.308, 9.226], [2.72, 5.62, 6.338], [2.666, 2.409, 15.386], [9.965, 4.873, 11.186], [5.947, 1.912, 9.234], [3.819, 9.086, 13.391], [9.861, 2.002, 12.197], [7.583, 8.795, 6.06], [6.082, 9.27, 6.525], [5.523, 2.083, 14.415], [2.545, 8.2, 13.061], [9.122, 7.708, 9.618], [2.229, 6.995, 5.575], [9.982, 10.273, 10.942], [9.071, 9.065, 6.716], [2.196, 9.582, 5.29], [1.54, 3.611, 15.668], [1.453, 8.596, 7.614], [3.56, 4.339, 5.672], [7.774, 7.83, 10.515], [3.37, 10.364, 7.5], [10.354, 7.863, 10.704], [4.518, 7.212, 8.397], [3.714, 2.834, 6.359], [6.982, 5.797, 14.697], [6.83, 8.224, 13.275], [-0.166, 8.993, 11.878], [6.706, 8.409, 11.61], [3.951, 5.174, 11.004], [0.494, 0.718, 10.086], [3.221, 2.18, 16.941], [3.457, 1.497, 5.429], [-0.213, 10.749, 21.414], [3.291, 2.975, 21.623], [8.496, 4.717, 19.618], [10.136, 5.776, 13.81], [8.7, 1.714, 19.505], [6.79, 1.503, 23.003], [5.081, 4.329, 19.676], [6.785, 10.748, 21.416], [9.072, 6.751, 16.302], [1.241, 6.742, 16.659], [9.896, 7.44, 18.646], [5.037, 7.91, 23.434], [6.645, 5.666, 19.274], [3.289, 1.501, 23.002], [-0.169, 5.371, 15.855], [5.211, 8.338, 18.098], [1.344, 8.27, 18.189], [1.538, 9.34, 21.899], [8.538, 4.093, 21.919], [8.536, 5.467, 23.388], [1.539, 2.653, 23.438], [8.518, 8.592, 17.432], [5.038, 9.34, 21.899], [-0.223, 11.0, 19.188], [1.586, 3.188, 18.0], [6.878, 11.108, 19.232], [3.216, 6.465, 16.152], [3.308, 5.779, 19.397], [3.285, 10.842, 19.296], [6.787, 6.759, 23.013], [3.287, 6.76, 23.013], [4.952, 9.543, 19.762], [8.537, 7.908, 23.434], [5.036, 10.714, 23.366], [6.534, 4.783, 17.329], [1.536, 5.467, 23.388], [5.039, 4.091, 21.92], [1.475, 9.591, 19.784], [6.686, 9.759, 17.756], [8.236, 9.15, 15.54], [-0.213, 6.759, 23.012], [3.099, 9.737, 17.655], [3.286, 5.499, 21.434], [-0.211, 1.503, 23.002], [4.869, 1.543, 19.257], [6.299, 2.015, 13.031], [5.72, 0.605, 15.027], [-0.213, 5.501, 21.432], [5.038, 5.468, 23.387], [6.788, 5.501, 21.433], [-0.118, 9.682, 17.599], [-0.212, 2.978, 21.623], [8.541, 10.712, 23.367], [1.537, 7.909, 23.432], [1.584, 6.861, 19.696], [3.288, 8.223, 21.617], [-0.213, 8.222, 21.615], [8.538, 9.338, 21.899], [8.56, 9.69, 19.603], [1.683, 1.632, 19.286], [1.54, 4.092, 21.919], [8.539, 2.652, 23.441], [6.788, 8.222, 21.616], [6.79, 2.977, 21.624], [-0.11, 3.254, 13.21], [0.038, 4.573, 17.807], [-0.093, 5.746, 19.425], [5.041, 2.652, 23.441], [1.539, 10.714, 23.367], [1.589, 4.301, 19.786], [4.692, 7.916, 16.103], [3.283, 10.748, 21.414], [7.428, 10.386, 13.587], [9.378, 1.048, 13.472], [6.883, 2.038, 17.806], [6.64, 10.0, 11.596], [1.792, 1.123, 15.011], [7.038, 7.298, 18.177], [3.154, 4.69, 17.698], [-0.185, 1.985, 15.177], [3.752, 10.041, 15.366], [-0.08, 1.937, 17.481], [8.475, 7.376, 14.309], [9.169, 3.712, 15.81], [9.162, 8.829, 12.924], [5.082, 7.056, 13.821], [8.616, 3.203, 17.874], [5.051, 3.07, 17.808], [5.057, 6.86, 19.597], [6.657, 2.626, 11.003], [3.288, 7.313, 18.031]]}, "run_times": ["melt and quench of 2 cells with the learned potential PET-MAD, 64 runs (163 atoms): 2,431 to 6,362 s each on 4 vCPUs (AMD EPYC, Intel Xeon).", "r²SCAN relaxation, 128 runs (163 atoms): 152 to 1,458 s each on 16 vCPUs (AMD EPYC, Intel Xeon).", "HSE06 single point, 4 runs (163 atoms): 861 to 1,273 s each on 16 vCPUs (AMD EPYC, Intel Xeon)."]}